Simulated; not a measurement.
{"material": "amorphous SiO₂/largely crystalline HfO₂ with an oxide layer of Pm", "family": "dipole layers between amorphous silica and largely crystalline hafnia", "design": {"dopant": "Pm", "codopant": null, "share": 50}, "added_cations_1e14_per_cm2": {"Pm": 7.26}, "method": "Learned potentials made this structure. NEP89 quenched the two films, and PET-MAD relaxed them, and then, with every mass set to 25 u, melted the middle of the stack at 5000 K, held it at 3200 K for 4.5 ps, cooled it to 1400 K in 9 ps and then to 100 K, and relaxed it. r²SCAN in our DFT code at 500 eV (PAW, Γ point, dipole correction) then relaxed it for up to 12 steps, towards 0.12 eV/Å. Atoms tagged 0 stayed where the potentials put them, and those tagged 2 moved as one body. The undoped stacks' and crystalline oxides' values were calculated beforehand in our DFT code, with the same PAW files. A threshold shift is the vacuum step of a blank, which is the same stack with a layer of HfO₂, less this stack's. The learned potential is poor for open 4f shells, so it melted La in place of Pm, and only the DFT relaxation tells the two apart. There Pm is trivalent, with its 4f electrons held in the core, so their levels are left out of the gap.", "check_against_measurements": "This method missed its check: for six elements, differences between mean shifts were 0.32 V off, where 0.25 was allowed and predicting no change gives 0.44. That supports a large change's direction, and not its size. The other quantities are unchecked. No measured shift was compared for Pm.", "limits": "There is no silicon channel, gate metal or fixed charge, and the layer was put at the interface by hand. The potentials have no explicit long-range electrostatics. PET-MAD's energies favour large dipoles more than r²SCAN's do, so it probably exaggerates differences between layers. The slab's free faces can set its gap. The melt's height is fixed by an assumed volume for each oxide, which the added thickness mostly repeats.", "note": "This is one small glass. Its step scatters from glass to glass by 0.6 to 1.2 V, depending on the layer, so only the mean of many is a prediction. A state's shares are as our DFT code divides it among the atoms, and another division would give other shares.", "caution": "Some of these results are doubtful; see the notes after them.", "zero_of_the_shifts": "The blank only adds HfO₂ to HfO₂, which should shift nothing, yet its vacuum step lies 0.26 ± 0.05 V from that of the stack with no layer, for an unknown cause. So the zero of these shifts is unsure by about that much, and those from the blank were mostly more negative than the measured ones.", "threshold_shift_of_all_cells_V": {"mean": -0.532, "standard_error": 0.08, "cells": 127, "mean_from_the_stack_with_no_layer": -0.267}, "r2SCAN": {"vacuum_step_hafnia_less_silica_eV": -0.593, "slab_gap_eV": 4.318, "highest_filled_state_shares": {"Si": 0.0, "O": 0.95, "Hf": 0.03, "Pm": 0.01}, "lowest_empty_state_shares": {"Si": 0.08, "O": 0.54, "Hf": 0.02, "Pm": 0.36}, "threshold_shift_V": -0.826, "largest_force_left_eV_per_angstrom": 0.676, "dopants": {"Pm": {"effective_coordination_number": 5.71, "oxygen_bond_angstrom": 2.369, "share_of_its_oxygens_on_Si": 0.59, "share_of_its_oxygens_on_Hf": 0.5}}, "Si_O_Si_bridges": 39, "oxygens_on_one_Si": 18, "O_O_bonds": 0}, "structure_from_the_learned_potentials": {"cell_angstrom": [10.5, 10.5, 29.0], "elements": "Si O O Si Si Si Si O O Si Si O Si O O O O O O Si O O Si O O O O Si O Si O Si O O O O O O Si O O O Si O Si O Si Si O Si O Si Si O O Si O O O O O O O Si O Si O O O O O O O O O Hf Hf Hf O O O Hf O Hf O Hf O Hf Hf Hf O O O Hf O O Hf Hf O O Hf Hf O O O Hf O O Hf O O Hf O O O O O Hf Hf O O Hf O O Hf O O Hf Hf O O O O O O O O O O O Hf O O O O O O Pm Pm O O Pm Pm Pm O Pm O O O Pm O O O Pm", "tags": "00011000001101010111011001100101111101110100111110001101111001001010101012121222221222212211211211212121112211121121212211221222211121121121112211111111111111111111", "positions_angstrom": [[0.76, 0.581, 5.696], [4.452, 4.374, 7.862], [8.65, 3.185, 6.585], [1.73, 6.946, 13.945], [9.828, 3.711, 10.291], [4.683, 7.5, 6.395], [5.706, 1.906, 5.788], [0.191, 9.733, 6.403], [2.17, 0.05, 5.044], [8.631, 1.666, 5.996], [6.011, 8.456, 9.661], [4.674, 7.593, 10.109], [9.533, 9.768, 7.545], [4.825, 10.132, 14.36], [4.379, 6.017, 5.783], [8.72, 4.481, 11.169], [1.183, 1.844, 6.621], [2.287, 1.875, 11.487], [6.71, 5.763, 15.76], [3.728, 2.884, 16.902], [5.341, 3.475, 5.524], [5.679, 9.839, 8.854], [7.137, 4.895, 14.462], [3.704, 10.429, 7.299], [3.813, 7.754, 7.751], [3.31, 9.958, 11.594], [0.841, 4.084, 10.849], [9.352, 4.511, 7.189], [2.787, 3.875, 5.885], [3.572, 0.034, 15.323], [4.206, 8.718, 5.405], [10.083, 4.68, 14.042], [9.949, 10.047, 9.102], [0.636, 5.772, 13.479], [3.602, 4.11, 15.903], [4.883, 1.529, 12.157], [7.197, 1.58, 5.246], [6.858, 8.697, 10.979], [3.211, 4.39, 8.948], [8.593, 5.504, 13.841], [8.646, 0.603, 7.238], [3.503, 3.92, 10.455], [1.56, 3.396, 6.833], [2.054, 3.38, 8.378], [3.291, 7.401, 9.254], [1.221, 7.149, 15.504], [1.919, 9.09, 11.444], [2.222, 3.518, 11.444], [2.144, 8.248, 10.043], [7.62, 7.162, 7.544], [9.89, 1.242, 5.003], [4.726, 0.668, 8.329], [3.659, 1.022, 11.246], [3.3, 6.669, 13.97], [8.622, 8.436, 7.541], [9.919, 0.423, 10.497], [6.965, 7.169, 9.041], [4.032, 1.219, 9.646], [7.429, 3.386, 14.885], [9.582, 4.357, 8.785], [0.354, 4.46, 6.554], [0.751, 10.226, 11.274], [4.675, 0.869, 5.069], [4.265, 4.461, 6.238], [8.857, 0.262, 11.69], [3.661, 10.243, 5.673], [2.692, 5.915, 9.1], [8.454, 5.859, 6.96], [1.53, 8.175, 12.757], [5.608, 1.663, 7.406], [7.185, 1.619, 16.765], [6.298, 7.531, 6.657], [10.212, 5.105, 20.319], [6.642, 1.618, 23.995], [10.199, 8.617, 20.351], [5.204, 1.617, 22.469], [6.319, 1.499, 18.607], [10.459, 5.112, 22.465], [6.316, 10.366, 22.182], [9.087, 5.111, 23.933], [3.79, 6.872, 21.99], [10.454, 1.616, 22.466], [4.962, 8.59, 20.334], [5.201, 8.618, 22.475], [3.788, 10.37, 21.987], [7.789, 10.365, 23.567], [9.048, 3.356, 21.982], [3.694, 6.883, 19.879], [7.792, 6.864, 23.567], [7.792, 3.361, 23.565], [3.454, 9.192, 16.244], [5.021, 5.0, 20.274], [3.831, 8.622, 23.947], [9.115, 6.882, 19.824], [4.077, 1.517, 16.091], [9.042, 6.866, 21.982], [3.545, 10.302, 19.779], [8.951, 10.267, 19.914], [1.39, 8.617, 23.994], [10.151, 3.252, 18.179], [2.539, 6.866, 23.572], [8.674, 3.016, 16.464], [6.325, 3.365, 22.174], [10.28, 6.84, 18.067], [7.724, 8.514, 20.055], [3.57, 3.327, 19.894], [1.076, 3.364, 22.174], [6.648, 5.113, 23.995], [0.919, 1.594, 18.723], [9.958, 4.647, 15.736], [10.162, 0.045, 18.313], [2.541, 3.364, 23.568], [2.391, 2.93, 17.873], [2.576, 8.419, 19.39], [1.068, 6.866, 22.181], [7.618, 6.783, 18.252], [1.066, 10.367, 22.181], [6.371, 5.242, 18.696], [2.537, 10.368, 23.571], [9.083, 8.616, 23.937], [7.688, 5.184, 20.176], [6.347, 8.593, 18.593], [3.832, 1.617, 23.943], [3.797, 3.363, 21.986], [8.908, 3.499, 19.887], [6.317, 6.867, 22.183], [1.395, 5.114, 23.994], [10.453, 8.617, 22.467], [5.208, 5.114, 22.47], [2.323, 0.243, 18.227], [4.932, 1.71, 20.267], [6.841, 7.819, 13.522], [9.038, 10.367, 21.98], [2.629, 5.185, 19.37], [5.023, 6.863, 18.312], [6.643, 8.616, 23.997], [5.087, 10.337, 18.476], [6.959, 8.726, 16.536], [1.39, 1.62, 23.996], [7.73, 1.738, 19.967], [8.304, 10.388, 16.334], [2.364, 1.736, 20.2], [3.836, 5.115, 23.939], [9.082, 1.611, 23.94], [6.077, 4.99, 13.246], [2.656, 3.979, 12.903], [10.202, 1.657, 20.358], [8.765, 7.085, 16.068], [1.28, 8.902, 17.248], [9.942, 2.044, 10.167], [4.874, 3.186, 18.112], [1.211, 5.126, 17.424], [5.066, 7.683, 15.031], [7.402, 6.396, 11.759], [7.568, 10.294, 18.398], [10.441, 0.882, 13.76], [7.586, 3.706, 18.138], [9.77, 9.083, 15.996], [2.123, 0.434, 14.711], [4.479, 3.276, 13.804], [9.781, 1.476, 16.05], [10.207, 3.169, 13.589], [8.183, 0.158, 14.392], [6.696, 10.197, 12.774]]}, "structure_after_r2SCAN": {"cell_angstrom": [10.5, 10.5, 29.0], "elements": "Si O O Si Si Si Si O O Si Si O Si O O O O O O Si O O Si O O O O Si O Si O Si O O O O O O Si O O O Si O Si O Si Si O Si O Si Si O O Si O O O O O O O Si O Si O O O O O O O O O Hf Hf Hf O O O Hf O Hf O Hf O Hf Hf Hf O O O Hf O O Hf Hf O O Hf Hf O O O Hf O O Hf O O Hf O O O O O Hf Hf O O Hf O O Hf O O Hf Hf O O O O O O O O O O O Hf O O O O O O Pm Pm O O Pm Pm Pm O Pm O O O Pm O O O Pm", "tags": "00011000001101010111011001100101111101110100111110001101111001001010101012121222221222212211211211212121112211121121212211221222211121121121112211111111111111111111", "positions_angstrom": [[0.76, 0.581, 5.696], [4.452, 4.374, 7.862], [8.65, 3.185, 6.585], [2.412, 7.016, 13.648], [9.826, 3.729, 10.286], [4.683, 7.5, 6.395], [5.706, 1.906, 5.788], [0.191, 9.733, 6.403], [2.17, 0.05, 5.044], [8.631, 1.666, 5.996], [5.927, 8.446, 9.772], [4.611, 7.514, 10.086], [9.533, 9.768, 7.545], [5.329, 9.957, 13.813], [4.379, 6.017, 5.783], [8.739, 4.512, 11.144], [1.183, 1.844, 6.621], [2.264, 1.948, 11.399], [7.264, 5.973, 15.575], [4.424, 2.952, 16.118], [5.341, 3.475, 5.524], [5.607, 9.835, 8.948], [7.608, 5.154, 14.202], [3.704, 10.429, 7.299], [3.813, 7.754, 7.751], [3.409, 10.145, 11.375], [0.835, 4.18, 10.805], [9.352, 4.511, 7.189], [2.787, 3.875, 5.885], [4.224, 0.019, 14.881], [4.206, 8.718, 5.405], [10.564, 5.023, 13.829], [10.252, 10.09, 8.955], [1.08, 6.093, 13.192], [4.769, 4.138, 15.099], [4.885, 1.86, 12.061], [7.197, 1.58, 5.246], [6.636, 8.601, 11.18], [3.195, 4.42, 8.923], [9.069, 5.783, 13.551], [8.646, 0.603, 7.238], [3.506, 4.031, 10.467], [1.56, 3.396, 6.833], [2.054, 3.38, 8.378], [3.252, 7.4, 9.218], [2.251, 7.092, 15.275], [2.077, 9.222, 11.332], [2.189, 3.596, 11.419], [2.137, 8.333, 9.948], [7.62, 7.162, 7.544], [9.89, 1.242, 5.003], [4.726, 0.668, 8.329], [3.746, 1.219, 11.16], [3.963, 6.614, 13.334], [8.622, 8.436, 7.541], [10.0, 0.41, 10.348], [7.005, 7.252, 9.078], [4.059, 1.42, 9.556], [7.906, 3.64, 14.468], [9.582, 4.357, 8.785], [0.354, 4.46, 6.554], [0.766, 10.248, 11.295], [4.675, 0.869, 5.069], [4.265, 4.461, 6.238], [8.652, 0.008, 11.007], [3.661, 10.243, 5.673], [2.613, 5.928, 9.038], [8.454, 5.859, 6.96], [2.011, 8.338, 12.68], [5.608, 1.663, 7.406], [8.088, 1.778, 16.156], [6.298, 7.531, 6.657], [11.124, 5.41, 19.596], [7.572, 1.93, 23.319], [11.078, 8.948, 19.719], [6.134, 1.929, 21.793], [7.152, 1.849, 17.99], [11.389, 5.424, 21.789], [7.246, 10.678, 21.506], [10.017, 5.423, 23.257], [4.72, 7.184, 21.314], [11.384, 1.928, 21.79], [5.817, 8.863, 19.667], [6.131, 8.93, 21.799], [4.718, 10.682, 21.311], [8.719, 10.677, 22.891], [9.978, 3.668, 21.306], [4.555, 7.159, 19.193], [8.722, 7.176, 22.891], [8.722, 3.673, 22.889], [4.23, 9.176, 15.845], [5.939, 5.342, 19.542], [4.761, 8.934, 23.271], [9.947, 7.229, 19.185], [4.737, 1.492, 15.477], [9.972, 7.178, 21.307], [4.3, 10.574, 19.055], [9.796, 10.577, 19.3], [2.32, 8.929, 23.318], [10.822, 3.566, 17.567], [3.469, 7.178, 22.896], [9.441, 3.217, 15.809], [7.255, 3.677, 21.498], [11.08, 7.274, 17.505], [8.569, 8.824, 19.471], [4.468, 3.626, 19.243], [2.006, 3.676, 21.498], [7.578, 5.424, 23.319], [1.652, 1.828, 17.831], [10.443, 5.177, 15.478], [10.864, 0.169, 17.581], [3.471, 3.676, 22.892], [2.914, 3.168, 16.733], [3.395, 8.681, 18.782], [1.998, 7.178, 21.505], [8.45, 7.183, 17.607], [1.996, 10.679, 21.505], [7.236, 5.62, 17.896], [3.467, 10.68, 22.895], [10.013, 8.928, 23.262], [8.574, 5.513, 19.419], [7.164, 8.935, 18.006], [4.762, 1.929, 23.267], [4.727, 3.675, 21.31], [9.681, 3.806, 19.243], [7.247, 7.179, 21.508], [2.325, 5.426, 23.318], [11.383, 8.929, 21.791], [6.138, 5.426, 21.794], [3.03, 0.404, 17.552], [5.878, 2.08, 19.681], [7.817, 8.04, 13.506], [9.968, 10.679, 21.304], [3.51, 5.434, 18.677], [5.816, 7.211, 17.574], [7.573, 8.928, 23.321], [5.863, 10.677, 17.852], [7.773, 9.118, 15.97], [2.32, 1.932, 23.32], [8.61, 2.047, 19.365], [9.315, 10.608, 15.941], [3.248, 2.096, 19.28], [4.766, 5.427, 23.263], [10.012, 1.923, 23.264], [6.56, 5.554, 13.023], [2.596, 3.999, 12.884], [11.137, 1.868, 19.628], [9.313, 7.442, 15.41], [2.01, 9.025, 16.667], [10.028, 2.065, 10.244], [5.454, 3.197, 17.426], [1.74, 5.398, 17.135], [5.626, 7.733, 14.665], [7.95, 6.716, 11.602], [8.331, 10.617, 17.889], [11.326, 1.207, 13.554], [8.213, 3.875, 17.488], [10.629, 9.217, 15.31], [2.68, 0.271, 14.437], [4.788, 4.007, 12.954], [10.792, 1.744, 15.717], [10.519, 3.439, 13.647], [9.186, 0.525, 13.955], [7.39, 10.242, 12.802]]}, "notes_on_the_results": {"known_limit": "Where our DFT code holds a lanthanide's 4f shell in the core, it uses pslibrary's PAW files with an added f projector. That projector was set by agreement with VASP, so a repeat in VASP isn't wholly independent. "}, "run_times": ["melt and quench of 2 cells with the learned potential PET-MAD, 64 runs (164 atoms): 2,072 to 5,028 s each on 4 vCPUs (AMD EPYC, Intel Xeon).", "r²SCAN relaxation in our DFT code, 128 runs (164 atoms): 156 to 1,005 s each on 16 vCPUs (AMD EPYC, Intel Xeon).", "HSE06 single point in our DFT code, 4 runs (164 atoms): 430 to 716 s each on 16 vCPUs (AMD EPYC, Intel Xeon)."]}